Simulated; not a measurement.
{"series": "Knocking In, kicked with any ligands of its own, off bare amorphous InGaZnO₄, along the normal, after a modification (O replaced by 2 Br)", "what_changes": "the coverage, and with it the site", "about": "These values are gathered from the members' own records, and the series may have further members that aren't given here. A pair of members is compared in the methods that have both. The methods disagree on it if two put it in opposite orders, each by more than any stated margin, and it's otherwise too close to tell if one is within that margin. Signs are counted likewise. A percentage is null where the mean size is within the margin. Agreement between methods doesn't show that they're right.", "quantities": [{"quantity": "the least kick that takes it off, in eV", "methods_and_checks": ["Molecular dynamics in r²SCAN in VASP, on few k-points, with each threshold found to within 3%. Where surfaces are compared, each has one site, chosen for its few bonds to the host, and beside a foreign atom if any is. It needn't be the easiest site. A group's atoms all get the same velocity, and the threshold for a recoil of just one of them could be quite different. A sample was searched again in other functionals. Three thresholds in r²SCAN were checked against electron-beam damage. A threshold's largest part is the energy to free an atom, which was checked by 24 elements' cohesive energies, without zero-point or spin–orbit terms. In r²SCAN those are a mean of 0.36 eV (6%) off, and the differences between elements 0.51 eV (25%), of which 94% have the right sign. The three thresholds meet the marks that were set beforehand, and those differences miss theirs, of 20%. Neither check has a surface of this sort, so it's unchecked."], "members": [{"member": "none: In from atom 62, with 4 bonds to O", "note": "It probably has to squeeze past another atom.", "r²SCAN": 13.8}, {"member": "4 in the cell, or 3.4 per nm²: InBr from atom 70, with 5 bonds to Br and O", "note": "InBr₂ leaves.", "r²SCAN": 8.65}]}, {"quantity": "the frozen removal energy, in eV", "methods_and_checks": ["In VASP, on few k-points. The energy to take the kicked atoms far away with every atom frozen, theirs and the slab's, as single points on the r²SCAN structure. The slab and the free atoms are each neutral, and each the lowest that a few starting spins led to. The other methods start from r²SCAN's electronic states, and only rVV10 has long-range dispersion. Nothing relaxes, so it's more than a desorption energy. It can't be measured."], "members": [{"member": "none: In from atom 62, with 4 bonds to O", "r²SCAN": 10.32, "r²SCAN+rVV10": 10.56, "PBEsol": 10.94, "RPBE": 9.07, "HSE06": 10.08}, {"member": "4 in the cell, or 3.4 per nm²: InBr from atom 70, with 5 bonds to Br and O", "r²SCAN": 6.59, "r²SCAN+rVV10": 7.02, "PBEsol": 6.28, "RPBE": 4.71, "HSE06": 6.7}], "agreement": {"margin": 0.1, "all methods": {"on_each_member's_sign": {"agree": 2, "disagree": 0}, "on_each_pair's_order": {"agree": 1, "disagree": 0}}, "r²SCAN+rVV10 against r²SCAN": {"on_each_member's_sign": {"agree": 2, "disagree": 0}, "on_each_pair's_order": {"agree": 1, "disagree": 0}, "mean_difference": 0.335, "mean_absolute_difference_as_percent_of_the_mean_size": 4.0, "mean_absolute_difference_in_changes_between_members_as_percent_of_their_mean_size": 5.1}, "PBEsol against r²SCAN": {"on_each_member's_sign": {"agree": 2, "disagree": 0}, "on_each_pair's_order": {"agree": 1, "disagree": 0}, "mean_difference": 0.155, "mean_absolute_difference_as_percent_of_the_mean_size": 5.5, "mean_absolute_difference_in_changes_between_members_as_percent_of_their_mean_size": 24.9}, "RPBE against r²SCAN": {"on_each_member's_sign": {"agree": 2, "disagree": 0}, "on_each_pair's_order": {"agree": 1, "disagree": 0}, "mean_difference": -1.56, "mean_absolute_difference_as_percent_of_the_mean_size": 18.5, "mean_absolute_difference_in_changes_between_members_as_percent_of_their_mean_size": 16.9}, "HSE06 against r²SCAN": {"on_each_member's_sign": {"agree": 2, "disagree": 0}, "on_each_pair's_order": {"agree": 1, "disagree": 0}, "mean_difference": -0.065, "mean_absolute_difference_as_percent_of_the_mean_size": 2.1, "mean_absolute_difference_in_changes_between_members_as_percent_of_their_mean_size": 9.4}}}]}